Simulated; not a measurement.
{"formula": "BiSbTeSe2", "space_group": "R3m", "property": "relaxed structure and ground state", "method": {"name": "r²SCANh", "program": "dft", "in_general": "The crystal is relaxed with density functional theory in a plane-wave PAW code, using r²SCANh, a hybrid of r²SCAN with a tenth of exact exchange, with spin. DFT starts from a learned potential's guess (PET-MAD or PET-OMat) where that lies near the starting structure, and from the starting structure too where the guess goes far. A few collinear magnetic orders are tried wherever a moment survives, and the relaxation keeps the starting symmetry unless such an order lowers it. All this is at 0 K, for perfectly ordered crystals, without zero-point energy, spin–orbit coupling, a Hubbard U or long-range dispersion forces. Here r²SCAN relaxes each crystal first and searches its magnetic orders. r²SCANh then relaxes it again on a coarser k-mesh, and its energy is corrected to the usual mesh by the change that r²SCAN shows between the two. That leaves an error of about 2 meV per atom in an insulator, and up to 20 in a metal. Where both functionals give a crystal no moments and a gap of over 0.15 eV, and r²SCAN shows that the coarser mesh displaces its structure, that is corrected in the same way.", "caveats": ["Spin–orbit coupling, which is left out, may narrow or close this gap. In our tests on 266 insulators with bismuth, pooled over methods from PBE and r²SCAN to hybrids and G₀W₀, it took 0.45 eV off the gap in the median, and up to 1.7.", "The real crystal has Bi and Sb mixed on one site, and Te and Se on another. This is an ordered model of it, with one element in each plane."]}, "values": {"volume_Å3_per_atom": 30.9, "density_g_per_cm3": 6.62, "formation_energy_eV_per_atom": -0.305, "band_gap_eV": 1.04, "least_direct_gap_eV": 1.04, "magnetic_order": "none"}, "structure": {"cell": {"a": 4.183, "c": 30.588}, "sites": [["Bi", "3a", 0, 0, 0], ["Sb", "3a", 0, 0, 0.2111], ["Te", "3a", 0, 0, 0.8215], ["Se", "3a", 0, 0, 0.3835], ["Se", "3a", 0, 0, 0.6046]], "relaxed_in": "r²SCANh", "starting_structure": "a calculated one, made by putting other elements into a structure from the Materials Project or the Crystallography Open Database and relaxing it with the learned potential PET-OMat", "before_relaxation": {"space_group": "R3m", "cell": {"a": 4.245, "c": 30.611}, "sites": [["Bi", "3a", 0, 0, 0], ["Sb", "3a", 0, 0, 0.2125], ["Te", "3a", 0, 0, 0.8232], ["Se", "3a", 0, 0, 0.3838], ["Se", "3a", 0, 0, 0.6046]]}}, "notes_on_the_results": {"notes": ["Relaxed BiSbTeSe₂: space group R3m, 5 atoms in the primitive cell, 30.90 Å³ per atom, 6.62 g/cm³", "Neighbours: Bi has 6 Se (3 at 2.86 and 3 at 3.07 Å) [BiSe₆ octahedron, angles 86 to 94°]. Sb has 3 Te at 2.97 Å and 3 Se at 3.04 Å [SbTe₃Se₃ octahedron]. Te has 3 Sb at 2.97 Å. Se1 has 3 Bi at 2.86 Å. Se2 has 3 Sb at 3.04 Å and 3 Bi at 3.07 Å.", "The strongest bonds, judged by their lengths, form layers, and the shortest contact between those is Te–Se at 4.01 Å.", "Formation energy: −0.305 eV per atom, from rhombohedral Bi (space group R-3m), rhombohedral Sb (space group R-3m), trigonal Te (space group P3_121) and trigonal Se (space group P3_121).", "Magnetism: no moments.", "r²SCAN had relaxed the crystal to 31.17 Å³ per atom.", "Band gap (r²SCANh): 1.04 eV, direct, at Γ. Spin–orbit coupling, which is left out, may narrow or close this gap. In our tests on 266 insulators with bismuth, pooled over methods from PBE and r²SCAN to hybrids and G₀W₀, it took 0.45 eV off the gap in the median, and up to 1.7. On this structure r²SCAN's gap is 0.74 eV, and direct."]}, "run_times": {"this_calculation": ["r²SCAN single point, 5 runs (5 atoms): from 5 s (64 k-points) to 11 s (100 k-points, spin-polarised) on 4 vCPUs (AMD EPYC), summing to 41 s.", "r²SCAN relaxation, 4 runs (5 atoms): from 12 s (64 k-points, 8 steps) to 33 s (392 k-points, 8 steps) on 4 vCPUs (AMD EPYC), summing to 97 s.", "r²SCANh relaxation (5 atoms, 64 k-points, 8 steps): 44 s on 16 vCPUs (AMD EPYC).", "r²SCANh single point, 2 runs (5 atoms): 15 s (64 k-points) and 22 s (100 k-points) on 16 vCPUs.", "r²SCAN single point with band energies, 3 runs (5 atoms, 169 k-points): from 7 s (bands at 14 k-points) to 12 s (bands at 88 k-points) on 4 vCPUs (AMD EPYC), summing to 26 s.", "r²SCANh single point with band energies (5 atoms, 100 k-points, bands at 5 k-points): 22 s on 16 vCPUs (AMD EPYC).", "Together these used 38 vCPU-minutes."]}}